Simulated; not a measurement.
{"formula": "LaNb4S8", "space_group": "C2/m", "property": "electric field gradients and quadrupole couplings", "method": {"name": "r²SCAN", "program": "dft", "known_error": "In our tests on 74 crystals, none a known magnet or with a U, 83 quadrupole couplings lay typically 10% from the measured ones, but small ones can be far off, and in four salts with nearly degenerate d orbitals Fe's Mössbauer splittings were mostly 1.6 to 3 times too large."}, "notes": ["The gradients are for atoms at rest. Vzz is the tensor's principal value of largest size. A coupling is the size of eQVzz/h, for the isotope's tabulated quadrupole moment Q (Stone, IAEA, INDC(NDS)-0833, 2021). A site's number counts its element's sites in the structure's order.", "The gradients are those of the magnetic state, whose order, uneven filling of the orbitals or slight distortion can give a site a gradient or an asymmetry that the structure's symmetry forbids. Where it makes a site's atoms differ, the largest is given. An NQR line leaves out the hyperfine field of that order, which would split it."], "caution": "Some of these results are doubtful; see the notes after them.", "structure": {"cell": {"a": 11.881, "b": 6.938, "c": 8.856, "beta": 127.45}, "sites": [["La", "2a", 0, 0, 0], ["Nb", "4h", 0, 0.2961, 0.5], ["Nb", "4i", 0.2805, 0, 0.5112], ["S", "4i", 0.0063, 0, 0.3253], ["S", "4i", 0.4639, 0, 0.2462], ["S", "8j", 0.2344, 0.2511, 0.2834]], "relaxed_in": "r²SCAN", "starting_structure": "a calculated one from the Alexandria database"}, "values": {"sites": {"La": {"Vzz_1e21_V_per_m2": -20.8, "asymmetry": 0.29, "isotope": "139La", "quadrupole_coupling_size_MHz": 104, "highest_NQR_line_MHz": 22.0}, "Nb1": {"Vzz_1e21_V_per_m2": 3.82, "asymmetry": 0.6, "Vzz_axis": "at 82° to its shortest bond (to S)", "isotope": "93Nb", "quadrupole_coupling_size_MHz": 29.5, "highest_NQR_line_MHz": 4.78}, "Nb2": {"Vzz_1e21_V_per_m2": 7.67, "asymmetry": 0.99, "isotope": "93Nb", "quadrupole_coupling_size_MHz": 59.3, "highest_NQR_line_MHz": 9.05}, "S1": {"Vzz_1e21_V_per_m2": -1.8, "asymmetry": 0.87, "isotope": "33S", "quadrupole_coupling_size_MHz": 3.02, "highest_NQR_line_MHz": 1.69}, "S2": {"Vzz_1e21_V_per_m2": -2.98, "asymmetry": 0.51, "isotope": "33S", "quadrupole_coupling_size_MHz": 4.99, "highest_NQR_line_MHz": 2.6}, "S3": {"Vzz_1e21_V_per_m2": -1.28, "asymmetry": 0.43, "isotope": "33S", "quadrupole_coupling_size_MHz": 2.14, "highest_NQR_line_MHz": 1.1}}}, "ground_state": {"method": "r²SCAN", "program": "dft", "energy_above_hull_meV_per_atom": 98, "magnetic_order": "antiferromagnetic"}, "notes_on_the_results": {"notes": ["By Löwdin's projections, Nb1's d orbitals hold 4.09 electrons, and dxy + dx²−y² − (dxz + dyz)/2 − dz² is +0.11, with z along the axis of Vzz; Nb2's d orbitals hold 3.98 electrons, and dxy + dx²−y² − (dxz + dyz)/2 − dz² is +0.24, with z along the axis of Vzz. These counts move charge from anions to cations, so they compare only between sites with like neighbours, and to about 0.03 electron. A positive imbalance makes Vzz more positive, but uneven p orbitals, which aren't counted, often outweigh it.", "At La, S1, S2 and S3, a coarser mesh of k-points may change the gradient by up to a quarter, or by 0.04 × 10²¹ V/m² where it is small.", "Where the asymmetry is near 1, Vzz's sign and axis say little.", "The remaining notes are on the crystal's structure and ground state.", "Each spin is spread over several atoms or lies between them. The spin density's absolute value adds up to 1.09 μB per formula unit, and the moments within atomic spheres, without their signs, to 0.53. The state that counts as parallel spins has a net moment of 0.83 μB per formula unit, though part of that state's own spin density is opposed, so that its absolute value adds up to 1.16. DFT often gives a metal weak moments that the real one lacks, so this one's may not be real.", "The ground state's bands, in r²SCAN, touch or overlap only slightly, and that functional can close a real gap."]}, "run_times": {"this_property": ["r²SCAN single point with electric field gradients, 2 runs (26 atoms, spin-polarised): 2.4 min (96 k-points) and 11 min (192 k-points) on 4 vCPUs (Intel Xeon).", "r²SCAN single point (26 atoms, 147 k-points, spin-polarised): 12 min on 4 vCPUs (Intel Xeon).", "Together these used 1.7 vCPU-hours."]}}